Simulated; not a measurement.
{"formula": "CrV3O8", "space_group": "Cm", "property": "a calculation that gave no result", "of": {"calculation": "a fit to the energies of spin orders", "settings": {"transition": "Curie"}}, "method": {"name": "a fit to the energies of spin orders, for the crystal as relaxed in r²SCAN+U (U = 1 eV on Cr and 1 eV on V)", "program": "The DFT code for the ground state"}, "notes": ["The remaining notes are on the crystal's structure and ground state.", "In our tests on oxides, the gap in r²SCAN with a U missed measured ones by 0.5 eV on average, and was about as often too wide as too narrow.", "r²SCAN+U can choose the wrong magnetic order, or give one to a crystal that really has none."], "caution": "The crystal's structure or ground state is in some doubt; see the notes after the results.", "structure": {"cell": {"a": 11.92, "b": 3.757, "c": 6.352, "beta": 106.76}, "sites": [["Cr", "2a", 0, 0, 0], ["V", "2a", 0.1068, 0, 0.5846], ["V", "2a", 0.3041, 0, 0.0112], ["V", "2a", 0.4109, 0, 0.5981], ["O", "2a", 0.0682, 0, 0.3146], ["O", "2a", 0.157, 0, 0.9638], ["O", "2a", 0.2633, 0, 0.6785], ["O", "2a", 0.3503, 0, 0.3265], ["O", "2a", 0.4652, 0, 0.9557], ["O", "2a", 0.5754, 0, 0.62], ["O", "2a", 0.841, 0, 0.0206], ["O", "2a", 0.9512, 0, 0.6654]], "relaxed_in": "r²SCAN+U (U = 1 eV on Cr and 1 eV on V)", "starting_structure": "a calculated one from the Alexandria database"}, "ground_state": {"method": "r²SCAN+U", "program": "dft", "energy_above_hull_meV_per_atom": 28, "magnetic_order": "ferromagnetic"}, "notes_on_the_results": {"notes": ["The calculation in r²SCAN+U (U = 1 eV on Cr and 1 eV on V) gave no ordering temperature. The couplings were to be fitted to the energies of collinear orders. 13 runs were made, in cells of up to 24 atoms, of which 8 are left out, for moments that changed their sizes or directions. The k-meshes have 80 to 144 points. That leaves too few to fix the couplings, so there are no values. Spins that turn over or change size with their order don't follow a Heisenberg model.", "The remaining notes are on the crystal's structure and ground state.", "Learned potentials relaxed some other structures of this formula and put them higher, and DFT didn't calculate them, so one may still be lower."]}, "run_times": {"this_calculation": ["r²SCAN+U single point, 7 runs (12 atoms, 144 k-points, spin-polarised): 33 s to 1.9 min each on 4 vCPUs (AMD EPYC), summing to 6.1 min.", "r²SCAN+U single point, 6 runs (24 atoms, 80 k-points, spin-polarised): 18 to 64 s each on 16 vCPUs (AMD EPYC), summing to 2.8 min.", "Together these used 68 vCPU-minutes."]}}